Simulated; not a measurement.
{"formula": "LiV(SO4)2", "space_group": "P1", "property": "electric field gradients and quadrupole couplings", "method": {"name": "r²SCAN+U (U = 1 eV on V)", "program": "dft", "known_error": "In our tests on 74 crystals, none a known magnet or with a U, 83 quadrupole couplings lay typically 10% from the measured ones, but small ones can be far off, and in four salts with nearly degenerate d orbitals Fe's Mössbauer splittings were mostly 1.6 to 3 times too large."}, "notes": ["The gradients are for atoms at rest. Vzz is the tensor's principal value of largest size. A coupling is the size of eQVzz/h, for the isotope's tabulated quadrupole moment Q (Stone, IAEA, INDC(NDS)-0833, 2021). A site's number counts its element's sites in the structure's order.", "The gradients are those of the magnetic state, whose order, uneven filling of the orbitals or slight distortion can give a site a gradient or an asymmetry that the structure's symmetry forbids. Where it makes a site's atoms differ, the largest is given. An NQR line leaves out the hyperfine field of that order, which would split it.", "The remaining notes are on the crystal's structure and ground state.", "In our tests on oxides, the gap in r²SCAN with a U missed measured ones by 0.5 eV on average, and was about as often too wide as too narrow.", "r²SCAN+U can choose the wrong magnetic order, or give one to a crystal that really has none."], "caution": "Some of these results are doubtful; see the notes after them.", "structure": {"cell": {"a": 8.29, "b": 8.285, "c": 8.891, "alpha": 90.56, "beta": 117.31, "gamma": 119.81}, "sites": [["Li", "1a", 0, 0, 0], ["Li", "1a", 0.1496, 0.7597, 0.1035], ["Li", "1a", 0.3795, 0.375, 0.1064], ["V", "1a", 0.0531, 0.5134, 0.5378], ["V", "1a", 0.6342, 0.3069, 0.9129], ["V", "1a", 0.6303, 0.8104, 0.4118], ["S", "1a", 0.1248, 0.4153, 0.2145], ["S", "1a", 0.137, 0.2038, 0.7246], ["S", "1a", 0.5426, 0.9052, 0.7125], ["S", "1a", 0.5629, 0.1262, 0.2201], ["S", "1a", 0.8261, 0.6877, 0.2176], ["S", "1a", 0.8416, 0.6194, 0.7236], ["O", "1a", 0.0167, 0.8, 0.8727], ["O", "1a", 0.0479, 0.2153, 0.1561], ["O", "1a", 0.1155, 0.2075, 0.8783], ["O", "1a", 0.1587, 0.4705, 0.3887], ["O", "1a", 0.1984, 0.3928, 0.6878], ["O", "1a", 0.3089, 0.1703, 0.758], ["O", "1a", 0.3231, 0.7795, 0.6885], ["O", "1a", 0.3434, 0.5473, 0.2314], ["O", "1a", 0.3955, 0.1624, 0.1829], ["O", "1a", 0.4772, 0.9205, 0.2244], ["O", "1a", 0.5114, 0.8682, 0.5315], ["O", "1a", 0.6171, 0.1488, 0.0807], ["O", "1a", 0.6233, 0.1129, 0.7677], ["O", "1a", 0.6383, 0.4966, 0.0707], ["O", "1a", 0.6802, 0.4833, 0.7686], ["O", "1a", 0.6919, 0.8621, 0.836], ["O", "1a", 0.7165, 0.6516, 0.5595], ["O", "1a", 0.7221, 0.7769, 0.2457], ["O", "1a", 0.7648, 0.2549, 0.3952], ["O", "1a", 0.9309, 0.0456, 0.5653], ["O", "1a", 0.9386, 0.5247, 0.6912], ["O", "1a", 0.9318, 0.6427, 0.3794], ["O", "1a", 0.9771, 0.4668, 0.082], ["O", "1a", 0.9811, 0.8135, 0.1696]], "relaxed_in": "r²SCAN+U (U = 1 eV on V)", "starting_structure": "a calculated one from the Materials Project"}, "values": {"sites": {"Li1": {"Vzz_1e21_V_per_m2": -0.039, "asymmetry": 0.88, "isotope": "7Li", "quadrupole_coupling_size_MHz": 0.038, "highest_NQR_line_MHz": 0.021}, "Li2": {"Vzz_1e21_V_per_m2": 0.099, "asymmetry": 0.98, "isotope": "7Li", "quadrupole_coupling_size_MHz": 0.096, "highest_NQR_line_MHz": 0.055}, "Li3": {"Vzz_1e21_V_per_m2": 0.083, "asymmetry": 0.85, "isotope": "7Li", "quadrupole_coupling_size_MHz": 0.08, "highest_NQR_line_MHz": 0.045}, "V1": {"Vzz_1e21_V_per_m2": 7.52, "asymmetry": 0.44, "Vzz_axis": "at 49° to its shortest bond (to O)", "isotope": "51V", "quadrupole_coupling_size_MHz": 9.45, "highest_NQR_line_MHz": 1.99}, "V2": {"Vzz_1e21_V_per_m2": 6.82, "asymmetry": 0.58, "Vzz_axis": "at 60° to its shortest bond (to O)", "isotope": "51V", "quadrupole_coupling_size_MHz": 8.58, "highest_NQR_line_MHz": 1.77}, "V3": {"Vzz_1e21_V_per_m2": -7.29, "asymmetry": 0.44, "Vzz_axis": "at 88° to its shortest bond (to O)", "isotope": "51V", "quadrupole_coupling_size_MHz": 9.17, "highest_NQR_line_MHz": 1.93}, "S1": {"Vzz_1e21_V_per_m2": -3.42, "asymmetry": 0.18, "isotope": "33S", "quadrupole_coupling_size_MHz": 5.74, "highest_NQR_line_MHz": 2.88}, "S2": {"Vzz_1e21_V_per_m2": -1.74, "asymmetry": 0.78, "isotope": "33S", "quadrupole_coupling_size_MHz": 2.92, "highest_NQR_line_MHz": 1.6}, "S3": {"Vzz_1e21_V_per_m2": -3.16, "asymmetry": 0.47, "isotope": "33S", "quadrupole_coupling_size_MHz": 5.3, "highest_NQR_line_MHz": 2.75}, "S4": {"Vzz_1e21_V_per_m2": -1.72, "asymmetry": 0.34, "isotope": "33S", "quadrupole_coupling_size_MHz": 2.89, "highest_NQR_line_MHz": 1.47}, "S5": {"Vzz_1e21_V_per_m2": -2.55, "asymmetry": 0.45, "isotope": "33S", "quadrupole_coupling_size_MHz": 4.28, "highest_NQR_line_MHz": 2.21}, "S6": {"Vzz_1e21_V_per_m2": -1.77, "asymmetry": 0.1, "isotope": "33S", "quadrupole_coupling_size_MHz": 2.97, "highest_NQR_line_MHz": 1.49}, "O1": {"Vzz_1e21_V_per_m2": 13.5, "asymmetry": 0.16, "isotope": "17O", "quadrupole_coupling_size_MHz": 8.33, "highest_NQR_line_MHz": 2.49}, "O2": {"Vzz_1e21_V_per_m2": 12.8, "asymmetry": 0.09, "isotope": "17O", "quadrupole_coupling_size_MHz": 7.9, "highest_NQR_line_MHz": 2.37}, "O3": {"Vzz_1e21_V_per_m2": 13.2, "asymmetry": 0.16, "isotope": "17O", "quadrupole_coupling_size_MHz": 8.18, "highest_NQR_line_MHz": 2.44}, "O4": {"Vzz_1e21_V_per_m2": 14.3, "asymmetry": 0.09, "isotope": "17O", "quadrupole_coupling_size_MHz": 8.86, "highest_NQR_line_MHz": 2.65}, "O5": {"Vzz_1e21_V_per_m2": 14.2, "asymmetry": 0.24, "isotope": "17O", "quadrupole_coupling_size_MHz": 8.81, "highest_NQR_line_MHz": 2.61}, "O6": {"Vzz_1e21_V_per_m2": 14.4, "asymmetry": 0.17, "isotope": "17O", "quadrupole_coupling_size_MHz": 8.92, "highest_NQR_line_MHz": 2.66}, "O7": {"Vzz_1e21_V_per_m2": 14.2, "asymmetry": 0.28, "isotope": "17O", "quadrupole_coupling_size_MHz": 8.78, "highest_NQR_line_MHz": 2.59}, "O8": {"Vzz_1e21_V_per_m2": 14.2, "asymmetry": 0.32, "isotope": "17O", "quadrupole_coupling_size_MHz": 8.8, "highest_NQR_line_MHz": 2.59}, "O9": {"Vzz_1e21_V_per_m2": 13.2, "asymmetry": 0.16, "isotope": "17O", "quadrupole_coupling_size_MHz": 8.2, "highest_NQR_line_MHz": 2.45}, "O10": {"Vzz_1e21_V_per_m2": 14.2, "asymmetry": 0.33, "isotope": "17O", "quadrupole_coupling_size_MHz": 8.82, "highest_NQR_line_MHz": 2.59}, "O11": {"Vzz_1e21_V_per_m2": 14.1, "asymmetry": 0.08, "isotope": "17O", "quadrupole_coupling_size_MHz": 8.72, "highest_NQR_line_MHz": 2.61}, "O12": {"Vzz_1e21_V_per_m2": 14.2, "asymmetry": 0.14, "isotope": "17O", "quadrupole_coupling_size_MHz": 8.78, "highest_NQR_line_MHz": 2.62}, "O13": {"Vzz_1e21_V_per_m2": 14.6, "asymmetry": 0.17, "isotope": "17O", "quadrupole_coupling_size_MHz": 9.02, "highest_NQR_line_MHz": 2.69}, "O14": {"Vzz_1e21_V_per_m2": 14.2, "asymmetry": 0.29, "isotope": "17O", "quadrupole_coupling_size_MHz": 8.79, "highest_NQR_line_MHz": 2.6}, "O15": {"Vzz_1e21_V_per_m2": 14.5, "asymmetry": 0.13, "isotope": "17O", "quadrupole_coupling_size_MHz": 8.96, "highest_NQR_line_MHz": 2.68}, "O16": {"Vzz_1e21_V_per_m2": 12.6, "asymmetry": 0.01, "isotope": "17O", "quadrupole_coupling_size_MHz": 7.82, "highest_NQR_line_MHz": 2.35}, "O17": {"Vzz_1e21_V_per_m2": 14.9, "asymmetry": 0.07, "isotope": "17O", "quadrupole_coupling_size_MHz": 9.25, "highest_NQR_line_MHz": 2.77}, "O18": {"Vzz_1e21_V_per_m2": 14.2, "asymmetry": 0.13, "isotope": "17O", "quadrupole_coupling_size_MHz": 8.78, "highest_NQR_line_MHz": 2.62}, "O19": {"Vzz_1e21_V_per_m2": 14.3, "asymmetry": 0.12, "isotope": "17O", "quadrupole_coupling_size_MHz": 8.84, "highest_NQR_line_MHz": 2.64}, "O20": {"Vzz_1e21_V_per_m2": 15.0, "asymmetry": 0.09, "isotope": "17O", "quadrupole_coupling_size_MHz": 9.26, "highest_NQR_line_MHz": 2.77}, "O21": {"Vzz_1e21_V_per_m2": 14.4, "asymmetry": 0.26, "isotope": "17O", "quadrupole_coupling_size_MHz": 8.9, "highest_NQR_line_MHz": 2.63}, "O22": {"Vzz_1e21_V_per_m2": 14.6, "asymmetry": 0.15, "isotope": "17O", "quadrupole_coupling_size_MHz": 9.02, "highest_NQR_line_MHz": 2.69}, "O23": {"Vzz_1e21_V_per_m2": 14.2, "asymmetry": 0.29, "isotope": "17O", "quadrupole_coupling_size_MHz": 8.79, "highest_NQR_line_MHz": 2.59}, "O24": {"Vzz_1e21_V_per_m2": 13.5, "asymmetry": 0.1, "isotope": "17O", "quadrupole_coupling_size_MHz": 8.34, "highest_NQR_line_MHz": 2.5}}}, "ground_state": {"method": "r²SCAN+U", "program": "dft", "energy_above_hull_meV_per_atom": 16, "magnetic_order": "ferromagnetic"}, "notes_on_the_results": {"notes": ["By Löwdin's projections, V1's d orbitals hold 3.12 electrons, and dxy + dx²−y² − (dxz + dyz)/2 − dz² is +0.51, with z along the axis of Vzz; V2's d orbitals hold 3.14 electrons, and dxy + dx²−y² − (dxz + dyz)/2 − dz² is +0.45, with z along the axis of Vzz; V3's d orbitals hold 3.13 electrons, and dxy + dx²−y² − (dxz + dyz)/2 − dz² is −0.53, with z along the axis of Vzz. These counts move charge from anions to cations, so they compare only between sites with like neighbours, and to about 0.03 electron. A positive imbalance makes Vzz more positive, but uneven p orbitals, which aren't counted, often outweigh it.", "Where the asymmetry is near 1, Vzz's sign and axis say little.", "The remaining notes are on the crystal's structure and ground state.", "The electrons with a U may settle in several states, and this is the lowest that a search found in this cell."]}, "run_times": {"this_property": ["r²SCAN+U single point with electric field gradients (36 atoms, 120 k-points, spin-polarised): 4.9 min on 16 vCPUs (Intel Xeon).", "r²SCAN+U single point (36 atoms, 120 k-points, spin-polarised): 6.0 min on 16 vCPUs (Intel Xeon).", "Together these used 2.9 vCPU-hours."]}}